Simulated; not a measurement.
{"formula": "ZnAlCrO4", "space_group": "Imma", "property": "relaxed structure and formation energy", "method": {"name": "r²SCAN+U (U = 1 eV on Cr)", "program": "dft", "known_error": "On oxides and halides with a U in our tests, it missed measured formation enthalpies by 0.03 eV per atom and volumes by 1% on average. Its competing phases and elements may have used any of our builds. Put on one zero, their energies agreed within 0.13 meV per atom in nine of ten, but about one magnetic run in fifty ended in another state."}, "notes": ["A learned potential took the relaxation's first steps, and DFT finished it. No distortion of lower symmetry was looked for, except any that an order of spins or orbitals brings, so the crystal may be unstable against one.", "The hull is built from a list of measured and predicted phases of these elements, in the same method. Most of those were relaxed by a learned potential and then loosely by DFT, which in a few left the potential's cell as it was.", "The energies of the metals with a U, and of O₂, F₂ and Cl₂, each have a shift that is fitted to measured formation enthalpies.", "A label such as O1 counts that element's sites, in the structure's order.", "The formation energy is relative to hcp Zn, fcc Al, Cr's fitted energy and O₂'s fitted energy.", "Our list of phases has no other structure of this formula, so none was compared.", "Its gap is called direct or indirect in the zone of the magnetic cell, which is twice as large as the crystal's primitive cell and folds its bands.", "In our tests on oxides, the gap in r²SCAN with a U missed measured ones by 0.5 eV on average, and was about as often too wide as too narrow.", "r²SCAN+U can choose the wrong magnetic order, or give one to a crystal that really has none."], "values": {"formation_energy_eV_per_atom": -2.619, "energy_above_hull_meV_per_atom": 2, "band_gap_eV": 3.52, "gap_is_direct": false, "least_direct_gap_eV": 3.6, "density_g_per_cm3": 5.01, "volume_Å3_per_atom": 9.87, "magnetic_order": "antiferromagnetic", "kind_of_order_is_decided_in_this_method": true, "net_moment_μB_per_formula_unit": 0.0, "dimensions_of_bonding": 3, "is_polar": false, "nearest_neighbours_Å": {"Al–O": 1.9, "Zn–O": 1.96, "Cr–O": 1.98}, "neighbours": {"Zn": "4 O (2 at 1.96 and 2 at 1.97 Å) [ZnO₄ tetrahedron, angles 104 to 112°]", "Al": "6 O (2 at 1.90 and 4 at 1.93 Å) [AlO₆ octahedron, angles 83 to 97°]", "Cr": "6 O (4 at 1.98 and 2 at 2.00 Å) [CrO₆ octahedron, angles 82 to 98°]", "O1": "2 Al at 1.93 Å, 1 Zn at 1.97 Å and 1 Cr at 2.00 Å", "O2": "1 Al at 1.90 Å, 1 Zn at 1.96 Å and 2 Cr at 1.98 Å"}, "shortest_distances_of_other_pairs_Å": {"Al–Al": 2.88, "Al–Cr": 2.91, "Cr–Cr": 2.91, "Zn–Cr": 3.39, "Zn–Al": 3.4, "Zn–Zn": 3.53}, "lowest_mixture_of_other_formulas": [{"formula": "ZnAl2O4", "space_group": "Fd-3m", "share_of_atoms": 0.5, "formation_energy_eV_per_atom": -2.981, "structure_is_from": "the Materials Project"}, {"formula": "ZnCr2O4", "space_group": "Fd-3m", "share_of_atoms": 0.5, "formation_energy_eV_per_atom": -2.261, "structure_is_from": "the Materials Project"}], "energy_above_that_mixture_meV_per_atom": 2}, "structure": {"cell": {"a": 5.763, "b": 5.816, "c": 8.246}, "sites": [["Zn", "4e", 0, 0.25, 0.6264], ["Al", "4c", 0.25, 0.25, 0.25], ["Cr", "4a", 0, 0, 0], ["O", "8h", 0, 0.0308, 0.241], ["O", "8i", 0.2325, 0.25, 0.0198]], "relaxed_in": "r²SCAN+U (U = 1 eV on Cr)", "before_relaxation": {"source": "a calculated one, made by putting other elements into a structure from the Materials Project or the Crystallography Open Database and relaxing it with the learned potential PET-OMat", "space_group": "Imma", "cell": {"a": 5.835, "b": 5.941, "c": 8.335}, "sites": [["Zn", "4e", 0, 0.25, 0.6262], ["Al", "4c", 0.25, 0.25, 0.25], ["Cr", "4a", 0, 0, 0], ["O", "8h", 0, 0.0325, 0.2424], ["O", "8i", 0.231, 0.25, 0.02]]}}, "notes_on_the_results": {"notes": ["Through its 4 O, Zn shares corners with 6 Al and 6 Cr. Through its 6 O, Al shares edges with 2 Al and 4 Cr, and corners with 6 Zn. Through its 6 O, Cr shares edges with 4 Al and 2 Cr, and corners with 6 Zn.", "Occupations of the d shells' natural orbitals, out of 1 for each spin, with U = 1 eV on Cr: Cr, majority 0.99 × 2, 0.98, 0.31 × 2 and minority 0.25, 0.24, 0.09, 0.08 × 2."]}, "run_times": {"relaxation_and_ground_state": ["r²SCAN+U single point, 12 runs: from 7 s (14 atoms, 48 k-points, light settings) to 22 s (28 atoms, 32 k-points, spin-polarised, light settings) on 4 vCPUs (AMD EPYC), summing to 2.6 min.", "r²SCAN+U single point, 2 runs (spin-polarised): 8 s (14 atoms, 300 k-points) and 15 s (28 atoms, 150 k-points) on 16 vCPUs (AMD EPYC).", "r²SCAN+U relaxation, 2 runs (spin-polarised, 6 steps): 6 s (14 atoms, 4×4×4 k-mesh) and 12 s (28 atoms, 36 k-points) on 16 vCPUs (AMD EPYC).", "r²SCAN+U single point with band energies, 2 runs (28 atoms, 150 k-points, spin-polarised): 21 s (bands at 26 k-points) and 27 s (bands at 72 k-points) on 16 vCPUs (AMD EPYC).", "Together these used 34 vCPU-minutes."]}}